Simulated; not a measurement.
{"formula": "Sr2Ir3Zn2", "space_group": "C2/m", "property": "plasma frequency and Fermi velocity", "method": {"name": "r²SCAN", "program": "The DFT code and BoltzTraP2 26.3.1", "known_error": "In our tests on 28 metals, its plasma frequencies missed the measured ones by 13% in the median and were mostly too high, most of all in the magnets Fe and FeSn, at 1.7 and 2.6 times the measured."}, "notes": ["BoltzTraP2 interpolated the bands from 552 irreducible k-points. The sums over the Fermi surface are at 300 K, without spin–orbit coupling. The plasma frequency is Drude's, unscreened. All electrons are taken to have one mean free path λ, which isn't calculated. Correlations that make electrons heavier are left out.", "These are the figures of the magnetic order that is given, and can change much with that order."], "caution": "The crystal's structure or ground state is in some doubt; see the notes after the results.", "structure": {"cell": {"a": 10.832, "b": 4.432, "c": 6.884, "beta": 121.22}, "sites": [["Sr", "4i", 0.3334, 0, 0.2211], ["Ir", "2a", 0, 0, 0], ["Ir", "4i", 0.0757, 0, 0.4162], ["Zn", "4i", 0.3621, 0, 0.7308]], "relaxed_in": "r²SCAN", "starting_structure": "a calculated one from the Alexandria database"}, "values": {"plasma_frequency_eV": 2.54, "rms_fermi_velocity_1e5_m_per_s": 4.15, "resistivity_times_mean_free_path_1e-16_ohm_m2": 32.7, "lowest_plasma_frequency_eV": 1.76, "highest_plasma_frequency_eV": 3.29, "resistivity_times_mean_free_path_along_best_axis_1e-16_ohm_m2": 20.5, "resistivity_times_mean_free_path_along_worst_axis_1e-16_ohm_m2": 62.4}, "ground_state": {"method": "r²SCAN", "program": "dft", "energy_above_hull_meV_per_atom": 106, "magnetic_order": "antiferromagnetic", "kind_of_order_is_decided_in_this_method": false}, "notes_on_the_results": {"notes": ["The plasma frequency is 3.29 eV normal to the ab plane, 2.33 along b and 1.76 along a, with a root mean square of 2.54. On their own k-mesh, these sums have 0.29 states per eV and atom at the Fermi level.", "The resistivity times λ is 20.5 × 10⁻¹⁶ Ω m² normal to the ab plane, 37.2 along b and 62.4 along a, with a harmonic mean of 32.7.", "The remaining notes are on the crystal's structure and ground state.", "The magnetic order is undecided, since the lowest states are too close to rank with confidence. DFT often gives a metal weak moments that the real one lacks, so this one's may not be real."]}, "run_times": {"this_property": ["r²SCAN single point with band energies, 5 runs (14 atoms, 336 k-points, spin-polarised): from 43 s (bands at 207 k-points) to 69 s (bands at 552 k-points) on 16 vCPUs (AMD EPYC), summing to 4.8 min.", "BoltzTraP2, band interpolation and Boltzmann transport, 3 runs (14 atoms, 16 bands): from 4 s (77 irreducible k-points) to 5 s (552 irreducible k-points) on 4 vCPUs (Intel Xeon), summing to 14 s.", "Together these used 79 vCPU-minutes."]}}